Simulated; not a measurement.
{"title": "Next cycle's ligand exchange, on α-cristobalite SiO₂(101) with 4.9 single silanols per nm²: first LaCp₃ binds at O–H and loses Cp as CpH; then H₂O replaces the grafted group's Cp with OH, releasing CpH (twice); and in this step AlMe₃ monomer binds at the grafted group's O–H and loses Me as CH₄", "sort": "next cycle's ligand exchange", "process": "Steps of this sort occur in a precursor's half-cycle of atomic layer deposition. These molecules and this surface are one of many combinations that were calculated for comparison, and need not be a working process.", "equation": "La–O–H* + AlMe₃ → La–O–AlMe₂* + CH₄", "notation": "A star marks what is bound to the surface. The atoms before a grafted atom count the surface's hydrogens that its ligands have taken, and it may be bonded to more. Cp is cyclopentadienyl and Me is methyl. AlMe₃ arrives as a monomer. Such compounds can form dimers or chains, and the energies leave out what it takes to part those.", "surface": "α-cristobalite SiO₂(101) with 4.9 single silanols per nm², carrying the product of O–H* + LaCp₃ → O–La(C₅H₅)₂* + CpH, and then of O–La(C₅H₅)₂* + H₂O → O–La(C₅H₅)(OH)* + CpH, and then of O–La(C₅H₅)(OH)* + H₂O → O–La(OH)₂* + CpH. Its La atom is bonded to two O and two OH of the face's own", "molecules": ["LaCp₃, tris(cyclopentadienyl)lanthanum", "H₂O, water", "AlMe₃, trimethylaluminium (TMA)", "CH₄, methane"], "series": [{"series": "on α-cristobalite SiO₂(101) with 4.9 single silanols per nm²: first LaCp₃ binds at O–H and loses Cp as CpH; then H₂O replaces the grafted group's Cp with OH, releasing CpH (twice); and in this step MMe₃ binds at the grafted group's O–H and loses Me as CH₄", "what_changes": "the central atom M", "here": "Al (monomer)"}, {"series": "on α-cristobalite SiO₂(101) with 4.9 single silanols per nm², at a grafted M–OH: AlMe₃ monomer binds at O–H and loses Me as CH₄", "what_changes": "the hydroxide or amide that is grafted beneath", "here": "La(OH)₂"}], "method": {"slab": "The slab was cut from the bulk crystal, with two sheets of tetrahedra. Its lowest layers are held at the bulk's places, and their cut bonds are capped with H. Its top was annealed with the learned potential PET-MAD-S 1.6, and r²SCAN+rVV10 then chose among several forms. The cell has r²SCAN+rVV10's own lattice constants. For this record DFT relaxed all but the 40 held atoms of the slab's 116 (LaSi₃₂H₁₇O₆₆), in a periodic cell of 12.86 by 12.86 Å at 99° (1.63 nm²) that is 27.5 Å high. Any DFT that went into making the slab beforehand, as for its lattice constants, was done in our DFT code, another plane-wave PAW code.", "dft": "Plane-wave PAW DFT in VASP 6.6.1, with a cutoff of 500 eV, the Γ point alone, Gaussian smearing of 0.01 eV and a dipole correction. Each gas is one molecule in a box, at the same cutoff. The PAW datasets are VASP's Al, C_GW_new, H_GW, La_GW, O_GW_new and Si, whose projectors are applied in real space on slabs. Structures were converged on r²SCAN+rVV10's own forces, to 0.03 eV/Å unless a doubt says otherwise, by our optimiser, in which a learned potential only chooses the next point. Each energy is then a single point from a fresh start, with its total moment held at a whole number. Where a closed shell on a slab had orbitals that polarise easily, or a narrow gap, a start with opposed moments was tried too, and a triplet if that won, if the gap was narrow or, in r²SCAN+rVV10, if one atom had filled and empty levels close together. A molecule with a small gap was tried at other total moments. Other methods began from r²SCAN+rVV10's moments, and on a slab kept an open shell's total. The lowest state is given, and that search can miss a lower one. The values in HSE06-D3(BJ), rev-vdW-DF2 and RPBE are such single points on r²SCAN+rVV10's structures, and not those methods' own minima or saddles. RPBE has no dispersion term, so can put a state that dispersion binds, as it does a large adsorbed molecule, far too high. Short launches in RPBE start each run, seed its spins, and print the charges of r²SCAN+rVV10's orbitals, which they then hold still. Their energies and forces, of which VASP can warn, aren't used.", "search": "Paths were searched with the potential PET-MAD (PET-MAD-S 1.6, learned from r²SCAN without spin), with D3(BJ) added. From 4 choices of reacting atoms it relaxed 224 poses with the bonds half made, tried to climb from 32 of them to saddles, and drove the bonds from 20 other starts, and found 51 paths, repeats included. A second learned potential made 182 further searches for saddles and relaxed 200 poses of the adsorbed gas. The path that is given began as the second potential's proposal. 6 of the lowest paths were then tried in DFT. The record gives one that runs downhill from the gas if there is one, and otherwise the lowest, preferring those without side reactions. Each saddle has a negative curvature in DFT, and was followed down on both sides. A lower path, or another reaction altogether, may exist. Any barrier between the gas and the path's start wasn't searched for in DFT.", "zero_point_terms": "They are harmonic, from the vibrations of 18 atoms at and around the reacting bonds, with all the others held. Each is for r²SCAN+rVV10's own states, and needn't suit a method whose value is between others. DFT's are from central differences of 0.03 Å, which soften the turning of an X–H, so that a free H₂'s or HF's reads up to about 200i cm⁻¹. "}, "known_errors": ["This sort of step missed our check against measurements. Against 4 measured apparent activation energies, of silanes with silica's OH and of water with Al–CH₃, with zero-point terms added, r²SCAN+rVV10 was off by 0.27 eV on average (31% of their mean size), and too low in 2. On the same structures the error was 0.26 eV (30%) in HSE06-D3(BJ), 0.28 eV (33%) in rev-vdW-DF2, 0.48 eV (56%) in RPBE. Of 5 differences over 0.3 eV between those cases, r²SCAN+rVV10 had the right sign in 3, and was off by 0.45 eV (55%) on average. One reference was measured in supercritical CO₂, and one is our slope through two measured rates. No barrier of a metal precursor, or on a nitride, was checked. As a rough test of energies, one molecule's ligand exchanges in r²SCAN+rVV10 released this share of a whole cycle's measured heat, which includes the film's condensation: 72% for Al₂O₃. These checks, and any counts of repeated searches, are from calculations in our DFT code, another code. On our DFT code's structures for 81 cases, VASP's barriers and energies differed from that code's by a mean 0.016 eV in r²SCAN+rVV10 (1.4% of their mean size), by 0.009 eV or less in HSE06-D3(BJ) and RPBE (under 1%), and by 0.031 eV in rev-vdW-DF2 (3%). In the 38 quickest of 64 cases that were repeated whole, r²SCAN+rVV10's values differed by a median 0.013 eV (1%). But three of those searches ended with another path or site, and had values up to fourfold, or 1.5 eV, apart.", "In 97 random steps of this kind, searched with one potential, a second search with twice the tries found a path more than 0.1 eV lower, or one with no barrier, in 16, where barriers averaged 0.9 eV. Three slower ones hadn't ended, and neither search can find a mechanism that wasn't among its routes.", "In our DFT code, a finer k-mesh moved barriers and reaction energies by under 0.01 eV on average (under 1%), and by 0.17 eV at most.", "Energies are electronic ones, extrapolated to no smearing, with no zero-point, thermal or entropy terms and no spin–orbit coupling. They hold for this slab and coverage, and the slab's size wasn't varied for this case."], "doubts": ["Some of these results are doubtful; see the notes after them."], "reacting_bonds": {"site_and_mechanism": "at an OH bonded to one La, with that group's own hydrogen", "bonds_to_form": ["H116–C118", "Al117–O115"], "bonds_to_break": ["O115–H116", "Al117–C118"]}, "outcome": "One saddle was found on the path.", "values": [{"quantity": "barrier", "definition": "The energy of the saddle less that of the adsorbed complex. The path itself starts 0.18 eV above the latter, and no barrier between those two was calculated.", "eV": {"r²SCAN+rVV10": 1.19, "HSE06-D3(BJ)": 1.15, "rev-vdW-DF2": 1.05, "RPBE": 0.64}, "agreement": "The slab's 3 methods with dispersion span 0.14 eV, or 12% of r²SCAN+rVV10's value.", "zero_point_term_to_add_eV": {"r²SCAN+rVV10": -0.12}}, {"quantity": "saddle's energy from the gas", "definition": "The energy of the saddle less that of the reactants apart. It's negative where the saddle lies below the gas's level.", "eV": {"r²SCAN+rVV10": -0.91, "HSE06-D3(BJ)": -0.83, "rev-vdW-DF2": -0.72, "RPBE": -0.06}, "agreement": "The slab's 3 methods with dispersion agree on the sign, and span 0.19 eV, or 21% of r²SCAN+rVV10's value. RPBE, without dispersion, has the same sign as r²SCAN+rVV10.", "zero_point_term_to_add_eV": {"r²SCAN+rVV10": 0.0}}, {"quantity": "reverse barrier", "definition": "The energy of the saddle less that of the path's end.", "eV": {"r²SCAN+rVV10": 1.15, "HSE06-D3(BJ)": 1.16, "rev-vdW-DF2": 1.19, "RPBE": 1.19}, "agreement": "The slab's 3 methods with dispersion span 0.04 eV, or 3% of r²SCAN+rVV10's value.", "zero_point_term_to_add_eV": {"r²SCAN+rVV10": -0.09}}, {"quantity": "adsorption energy", "definition": "The energy of the adsorbed complex less that of the reactants apart. It's negative where the gas binds, before it reacts. Only places near the reacting sites were searched.", "eV": {"r²SCAN+rVV10": -2.09, "HSE06-D3(BJ)": -1.98, "rev-vdW-DF2": -1.77, "RPBE": -0.7}, "agreement": "The slab's 3 methods with dispersion agree on the sign, and span 0.32 eV, or 15% of r²SCAN+rVV10's value. RPBE, without dispersion, has the same sign as r²SCAN+rVV10.", "zero_point_term_to_add_eV": {"r²SCAN+rVV10": 0.12}}, {"quantity": "reaction energy", "definition": "The energy of the products apart less that of the reactants apart. It's negative where the step releases energy. The surface after was relaxed from this path's end, and may not be in its lowest form.", "eV": {"r²SCAN+rVV10": -1.93, "HSE06-D3(BJ)": -1.86, "rev-vdW-DF2": -1.82, "RPBE": -1.31}, "agreement": "The slab's 3 methods with dispersion agree on the sign, and span 0.11 eV, or 6% of r²SCAN+rVV10's value. RPBE, without dispersion, has the same sign as r²SCAN+rVV10.", "zero_point_term_to_add_eV": {"r²SCAN+rVV10": 0.07}}, {"quantity": "reaction energy to the lowest product found", "definition": "The same equation's energy, to the lowest product of a separate search over sites and conformers, which a learned potential proposed and DFT relaxed. No path to that product was calculated. This case's series take this value. Its route or site, before it relaxed: at an OH on La, relaxed from the form that InMe₃'s search found, with the protons on and beside the graft free to move. In it O98 is bonded to Si74 and La112; H102 is bonded to O113; O105 is bonded to Si81, Al117 and La112; H109 is bonded to O115; O113 is bonded to H102, Al117 and La112; O115 is bonded to H116, H109 and La112; H116 is bonded to O115; Al117 is bonded to O105, O113, C122 and C126.", "eV": {"r²SCAN+rVV10": -3.83, "HSE06-D3(BJ)": -3.66, "rev-vdW-DF2": -3.52, "RPBE": -2.75}, "agreement": "The slab's 3 methods with dispersion agree on the sign, and span 0.31 eV, or 8% of r²SCAN+rVV10's value. RPBE, without dispersion, has the same sign as r²SCAN+rVV10."}, {"quantity": "reaction energy before anything leaves", "definition": "The energy of the path's end less that of the reactants apart.", "eV": {"r²SCAN+rVV10": -2.06, "HSE06-D3(BJ)": -1.99, "rev-vdW-DF2": -1.91, "RPBE": -1.26}, "agreement": "The slab's 3 methods with dispersion agree on the sign, and span 0.15 eV, or 7% of r²SCAN+rVV10's value. RPBE, without dispersion, has the same sign as r²SCAN+rVV10.", "zero_point_term_to_add_eV": {"r²SCAN+rVV10": 0.1}}, {"quantity": "desorption energy of what leaves", "definition": "The energy of the products apart less that of the path's end. It includes the surface's relaxation afterwards, and no barrier to it was searched for.", "eV": {"r²SCAN+rVV10": 0.12, "HSE06-D3(BJ)": 0.13, "rev-vdW-DF2": 0.09, "RPBE": -0.05}, "agreement": "The slab's 3 methods with dispersion agree on the sign, and span 0.04 eV, or 33% of r²SCAN+rVV10's value. RPBE, without dispersion, has the opposite sign to r²SCAN+rVV10.", "zero_point_term_to_add_eV": {"r²SCAN+rVV10": -0.02}}], "rate_constants": {"about": "log₁₀ of rates in s⁻¹ over one saddle at one site, by harmonic transition-state theory. Each takes its method's energies, and r²SCAN+rVV10's quantum vibrations of the atoms that the zero-point terms cover, with those under 50 cm⁻¹ raised to that. The spread is that of the methods with dispersion. It isn't the whole error, since tunnelling, other paths, anharmonic motion and the other atoms' entropy are left out. None is given where a barrier is too low for the theory, or from a molecule that the method binds by under 3kT. They haven't been checked against measurements, and aren't rates of growth or etching.", "tables": [{"of": "From the adsorbed complex over the saddle. The molecule can desorb instead, so this doesn't rank gases by how readily they react.", "rates": [{"celsius": 100, "log10_per_second": {"r²SCAN+rVV10": -1.0, "HSE06-D3(BJ)": -0.5, "rev-vdW-DF2": 0.8, "RPBE": 6.4}, "spread_in_decades": 1.8}, {"celsius": 200, "log10_per_second": {"r²SCAN+rVV10": 2.1, "HSE06-D3(BJ)": 2.5, "rev-vdW-DF2": 3.5, "RPBE": 8.0}, "spread_in_decades": 1.4}, {"celsius": 300, "log10_per_second": {"r²SCAN+rVV10": 4.1, "HSE06-D3(BJ)": 4.5, "rev-vdW-DF2": 5.3, "RPBE": 9.0}, "spread_in_decades": 1.2}, {"celsius": 400, "log10_per_second": {"r²SCAN+rVV10": 5.6, "HSE06-D3(BJ)": 5.9, "rev-vdW-DF2": 6.6, "RPBE": 9.7}, "spread_in_decades": 1.0}]}, {"of": "Backwards from the path's end over the saddle. The molecule can desorb instead, so this doesn't rank gases by how readily they react.", "rates": [{"celsius": 100, "log10_per_second": {"r²SCAN+rVV10": -3.3, "HSE06-D3(BJ)": -3.4, "rev-vdW-DF2": null, "RPBE": null}}]}]}, "notes": ["In the search for the lowest product the protons around the graft could move. So its bridging O usually keeps an H, with a neighbouring group having lost one instead, and the graft can gain a further bond to the surface. The equation shows neither.", "HSE06-D3(BJ)'s exact exchange is on VASP's coarser grid (PRECFOCK = Fast). "], "states": {"about": "All of these are r²SCAN+rVV10's, unless a key names another method. An atom's number is its place in the cell, and a bonded neighbour is any atom within about 1.3 times the sum of the covalent radii, which at a saddle can be a mere contact. Energies count from the surface before the step, with any arriving gas far away. An imaginary wavenumber is from DFT's curvature along a direction that the optimiser's model gave, so its size is roughly a lower limit. Stiff vibrations are the harmonic ones above 1300 cm⁻¹, of the atoms around the reacting bonds alone. A slab's gap and edges are those of the whole thin slab at its k-points, surface states and underside included, so they aren't the material's own. Where a molecule has no bound empty level, its LUMO is a state of its box. The dipole is the whole cell's, and is positive where its positive end is on top. Bader's charges are from VASP's smooth valence density, in basins that critic2 found, and in tests lay up to 0.23 e from those of our DFT code (about 6% of Si's, and 10% of H's). ", "in_order": [{"state": "the surface before the step", "is": "a minimum", "lengths_Å": {"O115–H116": 0.96}, "stiff_vibrations_per_cm": [2875, 3188, 3855], "bonded_neighbours_Å": {"O115": "H116 0.96, La112 2.24", "H116": "O115 0.96"}, "bader_charges_e": {"O115": -1.36, "H116": 0.64}, "gap_eV": {"r²SCAN+rVV10": 5.7, "HSE06-D3(BJ)": 6.73}, "band_edges_from_the_vacuum_eV": {"r²SCAN+rVV10": {"highest_filled": -7.07, "lowest_empty": -1.37}, "HSE06-D3(BJ)": {"highest_filled": -7.96, "lowest_empty": -1.23}}, "dipole_e_Å": 0.16}, {"state": "the arriving gas", "is": "a molecule of AlC₃H₉", "lengths_Å": {"Al117–C118": 1.95}, "bonded_neighbours_Å": {"Al117": "C122 1.95, C118 1.95, C126 1.95", "C118": "H121 1.09, H120 1.10, H119 1.10, Al117 1.95"}, "bader_charges_e": {"Al117": 2.25, "C118": -0.64}, "homo_lumo_gap_eV": {"r²SCAN+rVV10": 5.73, "HSE06-D3(BJ)": 6.39}}, {"state": "the adsorbed complex", "is": "a minimum off the path, the lowest that was found with the gas whole, which may lie at another site", "energy_eV": -2.09, "lengths_Å": {"Al117–C118": 2.04, "Al117–O115": 1.82, "C118–La112": 2.86}, "bonded_neighbours_Å": {"La112": "O113 2.22, O106 2.27, O115 2.42, O98 2.67, O105 2.72, O78 2.88, C118 2.86", "O115": "H116 0.96, Al117 1.82, La112 2.42", "Al117": "O115 1.82, C122 1.99, C126 1.99, C118 2.04", "C118": "H119 1.10, H120 1.10, H121 1.10, Al117 2.04, La112 2.86"}, "bader_charges_e": {"La112": 2.24, "O115": -1.47, "Al117": 2.33, "C118": -0.67, "sum over the atoms from the gas": 0.06}, "gap_eV": {"r²SCAN+rVV10": 4.31, "HSE06-D3(BJ)": 5.27}, "dipole_e_Å": 0.0, "other_bonds_since_the_reactants": "La112–C118 formed, and H109–La112 parted"}, {"state": "the path's start", "is": "a minimum", "energy_eV": -1.91, "lengths_Å": {"H116–C118": 3.41, "Al117–O115": 1.83, "O115–H116": 0.96, "Al117–C118": 1.96}, "other_bonds_since_the_reactants": "La112–C122 formed, and H109–La112 parted"}, {"state": "the saddle", "is": "a saddle", "energy_eV": -0.91, "lengths_Å": {"H116–C118": 1.46, "Al117–O115": 1.8, "O115–H116": 1.23, "Al117–C118": 2.14}, "angles_deg": {"O115–H116–C118": 156, "Al117–C118–H116": 54, "H116–O115–Al117": 67, "C118–Al117–O115": 83}, "imaginary_wavenumber_per_cm": 1250, "bonded_neighbours_Å": {"O115": "H116 1.23, Al117 1.80, La112 2.25", "H116": "O115 1.23, Al117 1.74", "Al117": "H116 1.74, O115 1.80, C122 1.97, C126 1.98, C118 2.14", "C118": "H121 1.09, H120 1.09, H119 1.10, Al117 2.14"}, "bader_charges_e": {"O115": -1.43, "H116": 0.43, "Al117": 2.34, "C118": -0.59}, "gap_eV": {"r²SCAN+rVV10": 4.79, "HSE06-D3(BJ)": 5.6}, "dipole_e_Å": 0.17, "other_bonds_since_the_reactants": "H109–La112 parted"}, {"state": "the path's end", "is": "a minimum", "energy_eV": -2.06, "lengths_Å": {"H116–C118": 1.09, "Al117–O115": 1.69, "O115–H116": 2.66, "Al117–C118": 3.12}, "bonded_neighbours_Å": {"O115": "Al117 1.69, La112 2.18", "H116": "C118 1.09", "Al117": "O115 1.69, C122 1.96, C126 1.97", "C118": "H121 1.09, H120 1.09, H119 1.09, H116 1.09"}, "bader_charges_e": {"O115": -1.5, "H116": -0.01, "Al117": 2.31, "C118": 0.04}, "gap_eV": {"r²SCAN+rVV10": 5.04, "HSE06-D3(BJ)": 5.85}, "dipole_e_Å": 0.34, "other_bonds_since_the_reactants": "H109–La112 parted"}, {"state": "the surface after the step", "is": "a minimum", "lengths_Å": {"Al117–O115": 1.69}, "bonded_neighbours_Å": {"O115": "Al117 1.69, La112 2.18", "Al117": "O115 1.69, C122 1.95, C126 1.97"}, "bader_charges_e": {"O115": -1.5, "Al117": 2.3}, "gap_eV": {"r²SCAN+rVV10": 5.05, "HSE06-D3(BJ)": 5.86}, "band_edges_from_the_vacuum_eV": {"r²SCAN+rVV10": {"highest_filled": -6.36, "lowest_empty": -1.32}, "HSE06-D3(BJ)": {"highest_filled": -7.01, "lowest_empty": -1.16}}, "dipole_e_Å": 0.22, "other_bonds_since_the_reactants": "H109–La112 parted"}, {"state": "the leaving gas", "is": "a molecule of CH₄", "lengths_Å": {"H116–C118": 1.09}, "bonded_neighbours_Å": {"H116": "C118 1.09", "C118": "H119 1.09, H120 1.09, H116 1.09, H121 1.09"}, "bader_charges_e": {"H116": 0.0, "C118": 0.0}, "homo_lumo_gap_eV": {"r²SCAN+rVV10": 9.68, "HSE06-D3(BJ)": 10.15}}]}, "structures": {"about": "Positions in Å of the reacting groups and the atoms that hold them, with the vacuum along +z. The slab is periodic in its plane, so two bonded atoms may be printed a cell apart. The minima and saddles are r²SCAN+rVV10's.", "the path's start": "La112 4.63 0.37 15.19; O115 5.85 0.41 17.24; H116 5.70 -0.12 18.03; Al117 7.48 1.19 16.93; C118 8.00 2.36 18.42; H119 8.92 2.91 18.21; H120 8.19 1.80 19.35; H121 7.23 3.11 18.66; C122 7.03 2.36 15.32; H123 6.48 3.26 15.63; H124 6.67 2.10 14.32; H125 8.07 2.65 15.13; C126 8.81 -0.24 16.48; H127 9.62 -0.19 17.21; H128 8.45 -1.28 16.55; H129 9.31 -0.13 15.51", "the saddle": "La112 4.64 0.40 15.20; O115 6.36 1.15 16.45; H116 6.71 1.25 17.62; Al117 8.15 1.17 16.65; C118 7.66 1.32 18.73; H119 8.74 1.21 18.88; H120 7.21 0.52 19.33; H121 7.40 2.29 19.16; C122 9.04 2.82 16.05; H123 8.35 3.67 16.15; H124 9.33 2.70 14.99; H125 9.96 3.06 16.60; C126 9.09 -0.53 16.28; H127 9.99 -0.58 16.89; H128 8.53 -1.45 16.52; H129 9.46 -0.62 15.24", "the path's end": "La112 4.74 0.47 15.18; O115 6.56 1.30 16.03; H116 7.46 1.27 18.54; Al117 8.26 1.28 16.07; C118 8.34 1.23 19.19; H119 9.23 0.92 18.63; H120 8.15 0.50 19.98; H121 8.51 2.21 19.62; C122 9.28 2.94 16.08; H123 8.61 3.81 16.18; H124 9.89 3.03 15.17; H125 9.99 3.00 16.91; C126 9.24 -0.43 16.00; H127 10.17 -0.36 16.57; H128 8.71 -1.30 16.40; H129 9.57 -0.67 14.97"}, "notes_on_the_results": {"doubts": ["The prepared hydroxide is metastable. "]}, "run_times": ["search for the lowest product with the learned potential PET-MAD and D3(BJ), 4 runs (127 to 143 atoms): 445 to 735 s each on 16 vCPUs (AMD EPYC).", "first guesses at the step's saddles with the learned potential PET-MAD and D3(BJ), 4 runs (127 to 143 atoms): 330 to 854 s each on 16 vCPUs (AMD EPYC, Intel Xeon).", "relaxations with a learned potential, and not DFT, 5 runs (116 to 132 atoms): 30 to 58 s each on one shared H100.", "checks of the proposed structures with the learned potential PET-MAD and D3(BJ), 5 runs (127 to 143 atoms): 52 to 656 s each on 8 vCPUs (AMD EPYC, Intel Xeon).", "r²SCAN+rVV10 relaxation in VASP, with the learned potential PET-MAD choosing the steps (112 atoms): 765 s on 16 vCPUs (AMD EPYC).", "r²SCAN+rVV10 single point in VASP, after a rough start in RPBE, 32 runs (112 to 132 atoms): 238 to 994 s each on 32 vCPUs (AMD EPYC, Intel Xeon).", "r²SCAN+rVV10 relaxation of a molecule in VASP, with the learned potential PET-MAD choosing the steps, 5 runs (3 to 31 atoms): 92 to 3,383 s each on 8 vCPUs (AMD EPYC, Intel Xeon).", "r²SCAN+rVV10 single point of a molecule in VASP, after a rough start in RPBE, 5 runs (3 to 31 atoms): 86 to 717 s each on 8 vCPUs (AMD EPYC, Intel Xeon).", "r²SCAN+rVV10 relaxation in VASP, with the learned potential PET-MAD choosing the steps, 28 runs (116 to 132 atoms): 411 to 1,885 s each on 32 vCPUs (AMD EPYC, Intel Xeon).", "search for the step's paths with the learned potential PET-MAD and D3(BJ) (129 atoms): 4,522 s on 16 vCPUs (AMD EPYC).", "searches for saddles and their ends with a learned potential, and not DFT, 3 runs (129 atoms): 30 to 84 s each on one shared H100.", "turning groups about their bonds, with no energies: 4 s on 4 vCPUs (AMD EPYC).", "r²SCAN+rVV10 search for saddles and their ends in VASP, with the learned potential PET-MAD choosing the steps (129 atoms): 14,655 s on 32 vCPUs (Intel Xeon).", "relaxations with the learned potential PET-MAD and D3(BJ), 2 runs (124 atoms): 47 to 226 s each on 16 vCPUs (AMD EPYC, Intel Xeon).", "rev-vdW-DF2 single point in VASP, after a rough start in RPBE, 6 runs (116 to 129 atoms): 305 to 1,053 s each on 16 vCPUs (AMD EPYC, Intel Xeon).", "RPBE single point in VASP, after a rough start in RPBE, 6 runs (116 to 129 atoms): 260 to 850 s each on 16 vCPUs (AMD EPYC, Intel Xeon).", "HSE06-D3(BJ) single point in VASP, after a rough start in RPBE, 6 runs (116 to 129 atoms): 505 to 3,093 s each on 32 vCPUs (AMD EPYC, Intel Xeon).", "rev-vdW-DF2 single point of a molecule in VASP, after a rough start in RPBE, 2 runs (5 to 13 atoms): 30 to 67 s each on 8 vCPUs (AMD EPYC).", "RPBE single point of a molecule in VASP, after a rough start in RPBE, 2 runs (5 to 13 atoms): 17 to 40 s each on 8 vCPUs (AMD EPYC).", "HSE06-D3(BJ) single point of a molecule in VASP, after a rough start in RPBE, 2 runs (5 to 13 atoms): 24 to 89 s each on 8 vCPUs (AMD EPYC).", "r²SCAN+rVV10 force constants by finite differences in VASP, 5 runs (116 to 129 atoms): 4,012 to 10,187 s each on 32 vCPUs (AMD EPYC, Intel Xeon).", "r²SCAN+rVV10 force constants by finite differences in VASP, 2 runs (5 to 13 atoms): 524 to 3,906 s each on 8 vCPUs (AMD EPYC)."]}